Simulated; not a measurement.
{"formula": "Hf3NbC4", "space_group": "R-3m", "property": "surface energy and work function", "of": {"face": "(0 1 -1 2)", "termination": "half a plane of C, with half a plane of Hf at 0.69 Å, half a plane of C at 1.38 Å and HfNb at 2.08 Å beneath it as cut"}, "method": {"name": "r²SCAN on a slab", "program": "dft", "known_error": "In our r²SCAN tests, work functions were 0.2 eV too low on average and up to 0.7 (37 faces of 16 crystals), and five elements' mean surface energies within 21% of measurement; compounds' are untested."}, "notes": ["The surface stress is rough: in our test on one face of a metal, it went from 0.8 to 1.9 N/m with the mesh and the thickness.", "The cut isn't flat, but goes round some atoms.", "The cut breaks 22.8 Hf–C (2.30 to 2.32 Å), 22.8 Hf–Hf (3.25 to 3.27 Å), 11.4 Hf–Nb (3.23 Å), 5.7 Nb–C (2.27 Å) and 5.7 Nb–Nb (3.25 Å) bonds per nm², for the two new faces together.", "The slab is bare and stoichiometric. A learned potential (PET-OMat) chose its cut and starting positions, from which r²SCAN relaxed it. A reconstruction may have been missed, and no other thickness was tried.", "The values leave out spin–orbit coupling."], "structure": {"cell": {"a": 3.251, "c": 31.869}, "sites": [["Hf", "3a", 0, 0, 0], ["Hf", "6c", 0, 0, 0.2491], ["Nb", "3b", 0, 0, 0.5], ["C", "6c", 0, 0, 0.1267], ["C", "6c", 0, 0, 0.3756]], "relaxed_in": "r²SCAN", "starting_structure": "a calculated one, made by putting other elements into a structure from the Materials Project or the Crystallography Open Database and relaxing it with the learned potential PET-OMat", "slab": {"atoms": 32, "thickness_A": 11.1, "surface_cell": {"a": 3.25, "b": 10.79, "gamma": 90.0}}}, "values": {"surface_energy_J_per_m2": 3.32, "work_function_eV": 4.66, "tensile_surface_stress_averaged_over_directions_N_per_m": 0.2, "outer_atoms_move_out_from_slab_middle_A": {"C": -0.23}}, "ground_state": {"method": "r²SCAN", "program": "dft", "energy_above_hull_meV_per_atom": 5, "magnetic_order": "none"}, "notes_on_the_results": {"notes": ["Another cut of this face gives 3.15 J/m²."]}, "run_times": {"this_property": ["The learned potential PET-OMat, first guess at the structure, which DFT may not use (8 atoms): 11 s on 4 vCPUs (Intel Xeon).", "The learned potential PET-OMat, screening and relaxations of candidate slabs, 3 runs (at most 112 atoms): from 17 s (1 face) to 2.0 min (14 faces) on 16 vCPUs, summing to 2.8 min.", "r²SCAN relaxation in a fixed cell (40 atoms, 36 k-points, cell with vacuum, 6 steps): 5 s on one H100 GPU.", "r²SCAN single point, 2 runs: 38 s (8 atoms, 2,465 k-points) and 48 s (40 atoms, 85 k-points, cell with vacuum) on 16 vCPUs (AMD EPYC).", "r²SCAN relaxation in a fixed cell, 3 runs (cell with vacuum): from 20 s (16 atoms, 84 k-points, 5 steps) to 69 s (64 atoms, 24 k-points, 6 steps) on 16 vCPUs (AMD EPYC), summing to 2.0 min.", "r²SCAN single point, 6 runs: from 13 s (16 atoms, 170 k-points, cell with vacuum) to 3.1 min (64 atoms, 54 k-points, cell with vacuum) on 16 vCPUs, summing to 6.9 min.", "Together these used 3.5 vCPU-hours and 5 s of an H100.", "These runs were for 4 cuts of its faces together."]}}